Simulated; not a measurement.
{"formula": "Gd3UO4Br4", "space_group": "Amm2", "property": "band gap", "method": {"name": "HSE06, without phonons or spin–orbit coupling", "program": "dft", "known_error": "We have no test on such magnets, and in our tests on four magnetic dioxides of actinides HSE06 missed the measured gap by 0.3 eV on average."}, "notes": ["Whether the gap is direct is judged in the zone of the magnetic cell, which is twice as large as the crystal's primitive cell and folds its bands.", "HSE06 with spin–orbit coupling isn't set up here for magnets.", "Spin–orbit coupling, which is left out, splits a partly filled f shell, and may change this gap markedly.", "The remaining notes are on the crystal's structure and ground state.", "A partly filled 5f shell has several states in r²SCAN, and a calculation can end in one that is up to 0.1 eV per atom above the lowest, with another gap and another ranking of the magnetic orders.", "The ground state's moments on uranium are the spins alone, without the orbital moments that spin–orbit coupling brings. The real moments on uranium, and their order, may be quite different, or they may vanish.", "r²SCAN puts the filled 5f levels of uranium too high and the empty ones too low, so the real gap may be much wider than r²SCAN's, as it was by 1.5 to 2 eV in our tests of three dioxides.", "The ground state's two gaps alone don't show whether spin–orbit coupling has inverted the bands.", "r²SCAN+rVV10 can choose the wrong magnetic order, or give one to a crystal that really has none."], "values": {"band_gap_eV": 2.13, "gap_type": "indirect", "least_direct_gap_eV": 2.27, "band_gap_with_spin_orbit_eV": null}, "structure": {"cell": {"a": 3.898, "b": 7.866, "c": 15.803}, "sites": [["Gd", "2a", 0, 0, 0], ["Gd", "4e", 0.5, 0.2492, 0.1461], ["U", "2a", 0, 0, 0.4922], ["O", "2b", 0.5, 0, 0.0747], ["O", "2b", 0.5, 0, 0.5715], ["O", "4d", 0, 0.2511, 0.5731], ["Br", "2a", 0, 0, 0.2477], ["Br", "2a", 0, 0, 0.7428], ["Br", "4e", 0.5, 0.2386, 0.899]], "relaxed_in": "r²SCAN+rVV10", "starting_structure": "a calculated one, made by putting other elements into a structure from the Materials Project or the Crystallography Open Database and relaxing it with the learned potential PET-OMat"}, "ground_state": {"method": "r²SCAN+rVV10", "program": "dft", "energy_above_hull_meV_per_atom": 1, "band_gap_eV": 0.76, "band_gap_with_spin_orbit_eV": 0.55, "magnetic_order": "antiferromagnetic"}, "notes_on_the_results": {"notes": ["The remaining notes are on the crystal's structure and ground state.", "In rougher runs, whose k-points may differ, another magnetic order has nearly the lowest one's energy, and a gap in r²SCAN+rVV10 that is about 0.4 eV narrower."]}, "run_times": {"this_property": ["HSE06 single point with band energies, 2 runs (24 atoms, 18 k-points, bands at 2 k-points, spin-polarised): 14 to 20 min each on 16 vCPUs (AMD EPYC).", "PBEsol+U single point, 2 runs (24 atoms, 6 k-points, spin-polarised): 26 s to 6.0 min each on 4 vCPUs (Intel Xeon).", "PBEsol+U search for the lowest filling of the orbitals (24 atoms, 6 k-points, spin-polarised, light settings): 6.2 min on 4 vCPUs (Intel Xeon).", "Together these used 10 vCPU-hours."]}}